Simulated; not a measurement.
{"formula": "DyNbO4", "space_group": "I4_1/a", "property": "point defect", "of": {"defect": "Nb on Dy's site"}, "method": {"name": "r²SCAN supercell at one k-point, searched from several starting structures in PBEsol, corrected for its size, and set against HSE06's band edges", "program": "VASP 6.6.1, with our DFT code for the band edges and the permittivity, and pydefect 0.10.1 for the correction"}, "notes": ["Charges from +2 to −2 were calculated, in a supercell of 60 atoms whose images lie 9.9 Å apart. There, at one mean-value k-point, away from Γ, VASP relaxed 20 defect structures with PBEsol, and then, with r²SCAN, the best at each charge that the defect held. A relaxation stops, often at its first step in the second functional, once it is predicted to gain under 4 meV more in the first or 8 meV in the second, and that gain is counted. One that runs out of steps may have up to 50 meV left. The size correction (after Kumagai and Oba) uses a static permittivity of 14 to 21 by axis.", "Aligned by the mean electrostatic potential, HSE06's valence-band top lies 0.70 eV below r²SCAN's, and its conduction-band bottom 0.45 eV above r²SCAN's, whose gap is 4.31 eV with the supercell's settings. The 4f electrons of Dy are held in the core, so any band edge, level or trapping that they would bring is left out. Unless it is said below, a deep level stays put while those edges move, so its depth changes by that edge's shift.", "Where Nb has a partly filled d or f shell, its levels are less sure, since r²SCAN misplaces such a shell.", "Each charge's spin was chosen at a k-point that splits degenerate levels, and in PBEsol unless another came close there, so a higher one may be the true one. Only the nearest neighbours are listed, so longer bonds may be left out. In such a compound of Nb, HSE06's gap may be too wide as well as too narrow, and the levels' depths err with it. The edges' error also passes into the formation energies of charged states, and of those with a shallow or localised carrier.", "The remaining notes are on the crystal's structure and ground state.", "Dy is calculated as trivalent, with its 4f electrons held in the core, so their moment and levels are left out. Its PAW file is pslibrary's, regenerated with an added f projector that was set by agreement with VASP.", "The gap in r²SCAN is usually too narrow, but the 4f levels that are left out, above all Pr's and Tb's, can really lie inside a wide gap, and make the real one narrower still."], "caution": "Some of these results are doubtful; see the notes after them.", "structure": {"origin_choice": 2, "cell": {"a": 5.191, "c": 10.965}, "sites": [["Dy", "4a", 0, 0.25, 0.125], ["Nb", "4b", 0, 0.25, 0.625], ["O", "16f", 0.1778, 0.0003, 0.2852]], "relaxed_in": "r²SCAN", "starting_structure": "a calculated one from the Materials Project"}, "values": {"host_band_gap_eV": 5.46, "stable_charges": [2, 1, 0], "further_charges_may_be_stable": true, "transition_levels": [{"charges": "+2/+1", "above_valence_band_eV": 3.44, "below_conduction_band_eV": 2.01}, {"charges": "+1/0", "above_valence_band_eV": 4.06, "below_conduction_band_eV": 1.4}], "formation_energy_with_fermi_level_at_valence_band_top_eV": {"+2": -6.15, "+1": -2.71, "0": 1.35}, "formation_energy_with_fermi_level_in_mid_gap_eV": -0.69, "growth_for_these_energies": {"favours_the_defect": "most", "chemical_potentials_from_elements_at_0_K_eV": {"Nb": -0.73, "Dy": -4.88}, "in_equilibrium_with": ["solid NbO₂ from the Materials Project"]}, "opposite_growth": {"chemical_potentials_from_elements_at_0_K_eV": {"Nb": -8.35, "Dy": -8.15}, "in_equilibrium_with": ["O₂ gas at 1000 K and 1 bar", "solid Dy₁₁Nb₃O₂₄ (structure by analogy)"], "adds_to_formation_energy_eV": 4.35}, "unpaired_electrons_outside_4f_shells": {"+2": 0, "+1": 1, "0": 2}, "capture_of_a_carrier": {"charge_before": 1, "captures": "hole", "zero_phonon_line_eV": 3.45, "relaxation_energy_eV": 0.82, "mean_phonon_energy_meV": 78, "huang_rhys_factor": 10.6, "classical_barrier_to_nonradiative_capture_eV": 2.1, "emission_peak_if_radiative_eV": 2.63, "emission_width_at_300_K_eV": 0.62}}, "ground_state": {"method": "r²SCAN", "program": "our DFT code", "energy_above_hull_meV_per_atom": 0, "magnetic_order_without_4f_moments": "none"}, "notes_on_the_results": {"notes": ["At a charge of +2, it has 8 O at 2.01 to 2.33 Å, where Dy had 8 O at 2.33 to 2.37 Å. At a charge of +1, with one unpaired electron and 84% of the atoms' spin on one Nb, it has 8 O at 2.13 to 2.30 Å, where Dy had 8 O at 2.33 to 2.37 Å. At a charge of 0, with two unpaired electrons and 75% of the atoms' spin on one Nb, it has 8 O at 2.18 to 2.36 Å, where Dy had 8 O at 2.33 to 2.37 Å. At a charge of −2, with two unpaired electrons and 59% of the atoms' spin on two Nb, it has 8 O at 2.12 to 2.40 Å, where Dy had 8 O at 2.33 to 2.37 Å.", "At a charge of +1 the defect can capture a hole from the valence-band top, which frees 3.45 eV. The atoms then move, by 2.0 amu^½ Å in mass-weighted distance, and give 0.82 eV to phonons, so the emission peaks at 2.63 eV. Of that relaxation, 0.38 eV is the correction for the cell's size, mostly for the ions' polarisation beyond it. The motion and its forces are only those within the cell. By the forces that set off that motion, the phonons' mean energy is 78 meV, and so the Huang–Rhys factor is 11. That makes the band 0.59 eV wide at half its height in the cold, and 0.62 eV at 300 K. The two states' parabolas cross 2.1 eV up, which is the classical barrier to capture without light. Any error in HSE06's gap passes into these energies. Stiff modes rule the phonons' mean energy, so the Huang–Rhys factor is a lower bound. This isn't the light of a transition within Nb's own d or f shells, which wasn't calculated. The hole is taken from its band's edge, though by this method it first traps itself in this crystal, by 0.39 eV, which would lower the zero-phonon line by as much. In our tests in GaN, this method's emission peaks were 0.15 to 0.9 eV too low.", "At a charge of −2, but for the move of the conduction-band bottom to HSE06's, electrons are bound hardly more deeply than in the perfect crystal, if at all, and may lie on the host. So that charge isn't counted. The charge −1 misses being stable by 0.54 eV. But its electron is taken to move with the conduction-band bottom from r²SCAN to HSE06, which adds 0.45 eV, while those at −2 aren't, in much the same structure. So it may be stable, and its energy and levels aren't settled. Whether a charge more negative than 0 is stable isn't known, since that turns on an energy that this method can't give.", "These numbers aren't settled, and are only for information. With the Fermi level at the valence-band top, the formation energy came out at 6.66 eV at a charge of −1 and 10.88 eV at −2. Counted from the valence-band top, the runs put the level (0/−2) at 4.77 eV.", "O₂ is taken as no richer than at 1000 K and 1 bar, and all else is at 0 K. With the Fermi level less than 3.08 eV above the valence-band top its energy is below zero, so it would form until it had pushed the Fermi level back.", "Another form of this crystal is 3 meV per atom lower, so this one may be unstable to a distortion that this supercell can't hold."], "on_the_method": {"known_error": "This sort of defect wasn't checked systematically, but donors' levels deeper than 0.1 eV were 0.4 eV from measured ones on average, and anion vacancies' 0.6 eV; formation energies were 0.5 eV off for Schottky and Frenkel pairs, nearly all in halides, and a like calculation of neutral oxygen vacancies was 0.8 eV off."}}, "run_times": {"this_property": ["Our DFT code, r²SCAN single point (12 atoms, 75 k-points): 5 s on 4 vCPUs (Intel Xeon).", "Our DFT code, HSE06 single point with band energies (12 atoms, 32 k-points, bands at 3 k-points): 28 s on 16 vCPUs (AMD EPYC).", "Our DFT code, r²SCAN single point with band energies (12 atoms, 128 k-points, bands at 4 k-points): 5 s on 4 vCPUs (Intel Xeon).", "Our DFT code, r²SCAN DFPT Γ-point phonons, permittivity and Born charges with their ground state (12 atoms, 75 k-points): 5.8 min on 4 vCPUs (Intel Xeon 6975P-C).", "pydefect, finite-size charge corrections, 21 runs: 2 to 3 s each on 4 vCPUs (AMD EPYC), summing to 45 s.", "Its runs, timed or not, include those on the perfect crystal, and any on an element, but not those behind its hull of competing phases."]}}